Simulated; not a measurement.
{"formula": "HfTaMnFe", "space_group": "P4mm", "property": "electric field gradients and quadrupole couplings", "method": {"name": "r²SCAN", "program": "dft", "known_error": "In our tests on 74 crystals, none a known magnet or with a U, 83 quadrupole couplings lay typically 10% from the measured ones, but small ones can be far off, and in four salts with nearly degenerate d orbitals Fe's Mössbauer splittings were mostly 1.6 to 3 times too large."}, "notes": ["The gradients are for atoms at rest. Vzz is the tensor's principal value of largest size. A coupling is the size of eQVzz/h, for the isotope's tabulated quadrupole moment Q (Stone, IAEA, INDC(NDS)-0833, 2021).", "Spin–orbit coupling is left out, which can move the gradients at and beside Hf and Ta. In our tests it moved some heavy elements' by next to nothing, and Bi's in Bi₂Se₃ by over half.", "The gradients are those of the magnetic state, whose order, uneven filling of the orbitals or slight distortion can give a site a gradient or an asymmetry that the structure's symmetry forbids. Where it makes a site's atoms differ, the largest is given. An NQR line leaves out the hyperfine field of that order, which would split it.", "The remaining notes are on the crystal's structure and ground state.", "r²SCAN puts the magnetic metals Cr, Fe and Co too low in energy beside many of their compounds, so one that has been made can seem unstable, most of all where that element is among its competing phases.", "r²SCAN can give a metal moments that are too large, or that the real one lacks, and can choose the wrong order."], "caution": "Some of these results are doubtful; see the notes after them.", "values": {"sites": {"Hf": {"Vzz_1e21_V_per_m2": -2.8, "asymmetry": 0.0, "isotope": "177Hf", "quadrupole_coupling_size_MHz": 228, "highest_NQR_line_MHz": 48.9}, "Ta": {"Vzz_1e21_V_per_m2": 3.48, "asymmetry": 0.0, "isotope": "181Ta", "quadrupole_coupling_size_MHz": 267, "highest_NQR_line_MHz": 57.2}, "Mn": {"Vzz_1e21_V_per_m2": 1.2, "asymmetry": 0.0, "Vzz_axis": "along c", "isotope": "55Mn", "quadrupole_coupling_size_MHz": 9.55, "highest_NQR_line_MHz": 2.86}, "Fe": {"Vzz_1e21_V_per_m2": -0.64, "asymmetry": 0.0}}}, "structure": {"cell": {"a": 3.092, "c": 6.172}, "sites": [["Hf", "1a", 0, 0, 0], ["Ta", "1a", 0, 0, 0.497], ["Mn", "1b", 0.5, 0.5, 0.2624], ["Fe", "1b", 0.5, 0.5, 0.7387]], "relaxed_in": "r²SCAN", "starting_structure": "a calculated one from the Alexandria database"}, "ground_state": {"method": "r²SCAN", "program": "dft", "energy_above_hull_meV_per_atom": 82, "magnetic_order": "antiferromagnetic"}, "notes_on_the_results": {"notes": ["By Löwdin's projections, Mn's d orbitals hold 6.01 electrons, and dxy + dx²−y² − (dxz + dyz)/2 − dz² is −0.01, with z along the axis of Vzz. These counts move charge from anions to cations, so they compare only between sites with like neighbours, and to about 0.03 electron. A positive imbalance makes Vzz more positive, but uneven p orbitals, which aren't counted, often outweigh it.", "At Hf, Ta and Fe, a coarser mesh of k-points may change the gradient by up to a quarter, or by 0.04 × 10²¹ V/m² where it is small."]}, "run_times": {"this_property": ["r²SCAN single point with electric field gradients, 2 runs (8 atoms, spin-polarised): 91 s (1,734 k-points) and 97 s (3,380 k-points) on 16 vCPUs (AMD EPYC).", "r²SCAN single point (8 atoms, 1,944 k-points, spin-polarised): 78 s on 16 vCPUs (AMD EPYC).", "Together these used 71 vCPU-minutes."]}}